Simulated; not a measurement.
{"formula": "Ga2TeSeS", "space_group": "Cc", "property": "orbital make-up of the electronic states", "method": {"name": "r²SCAN+rVV10, with Löwdin's projections of the states", "program": "our DFT code", "known_error": "In our tests on 61 crystals, our DFT code and VASP agreed within 0.05 eV on a centre and 1 point on a share nine times in ten, but another choice of orbitals often changes a share by 10 to 60% of itself, and typically moves a centre by 0.1 eV, or by 0.3 for an early metal's d and 0.7 for a metal's p."}, "notes": ["Our DFT code projects the states on free atoms' orbitals, made orthogonal by Löwdin's method, and our own script averages over energy, so counts and shares are approximate.", "A shell's centre is the mean energy of the middle 80% of its filled states, over all its element's atoms, and its marks are the means around their 10% and 90% points. Its count includes its share of the bonds, so a formally empty shell has one too.", "Energies are from the valence-band top, and states are counted down to −17 eV. A shell may have gaps between its marks, so its centre is a mean and needn't be a level. Weight in a distant band can pull a mark far out, and the centre too.", "The shares of the highest filled and the lowest empty state are means over any states that are degenerate with them. Those within 0.3 eV can differ, since a flatter band nearby can outweigh that state.", "The rest of the states lies in shells that aren't named, such as most elements' outer s, or in no orbital, as between the atoms.", "These states are calculated without spin–orbit coupling, which would split Se 4p and Te 5p.", "The remaining notes are on the crystal's structure and ground state.", "The gap in r²SCAN+rVV10 is typically 20 to 30% too narrow, by our tests."], "structure": {"cell": {"a": 11.7, "b": 6.903, "c": 7.631, "beta": 121.27}, "sites": [["Ga", "4a", 0, 0.0535, 0], ["Ga", "4a", 0.1623, 0.386, 0.5061], ["Te", "4a", 0.0105, 0.4183, 0.1072], ["Se", "4a", 0.3606, 0.412, 0.1233], ["S", "4a", 0.1977, 0.0896, 0.6377]], "relaxed_in": "r²SCAN+rVV10", "starting_structure": "a calculated one from the Open Quantum Materials Database"}, "values": {"filled_shells": {"Ga 4s": {"electrons_per_atom": 1.0, "centre_eV": -7.11, "lower_mark_eV": -12.9, "upper_mark_eV": -4.1}, "Ga 4p": {"electrons_per_atom": 1.8, "centre_eV": null, "lower_mark_eV": null, "upper_mark_eV": -1.5}, "Te 5s": {"electrons_per_atom": 1.7, "centre_eV": -10.63, "lower_mark_eV": -11.8, "upper_mark_eV": -5.4}, "Te 5p": {"electrons_per_atom": 4.2, "centre_eV": -2.21, "lower_mark_eV": -5.5, "upper_mark_eV": -0.6}, "Se 4p": {"electrons_per_atom": 4.4, "centre_eV": -2.85, "lower_mark_eV": -6.0, "upper_mark_eV": -0.9}, "S 3p": {"electrons_per_atom": 4.6, "centre_eV": -2.17, "lower_mark_eV": -5.4, "upper_mark_eV": -0.5}}, "shares_within_0.3_eV_of_the_valence_band_top_percent": {"S 3p": 52, "Te 5p": 28, "Se 4p": 15, "Ga 4p": 2, "the rest": 2}, "shares_within_0.3_eV_of_the_conduction_band_bottom_percent": {"Ga 4s": 36, "Ga 4p": 18, "Te 5p": 15, "Se 4p": 11, "S 3p": 7, "Te 5s": 1, "the rest": 12}, "shares_of_the_highest_filled_state_percent": {"S 3p": 52, "Te 5p": 30, "Se 4p": 15, "Ga 4p": 1, "Ga 4s": 1, "the rest": 2}, "shares_of_the_lowest_empty_state_percent": {"Ga 4s": 42, "Se 4p": 14, "Te 5p": 12, "Ga 4p": 10, "S 3p": 9, "Te 5s": 1, "the rest": 13}}, "ground_state": {"method": "r²SCAN+rVV10", "program": "our DFT code", "energy_above_hull_meV_per_atom": 37, "magnetic_order": "none"}, "notes_on_the_results": {"notes": ["Part of Ga 4p lies far down, among the s bands, which pull its lower mark down to −12.7 eV, and can pull its centre too, which comes out at −5.19 eV, so neither is given as a value."]}, "run_times": {"this_property": ["Our DFT code, r²SCAN+rVV10 single point with density of states (10 atoms, 5×5×5 k-mesh, 11×11×11 k-mesh for the density of states): 84 s on 16 vCPUs (AMD EPYC)."]}}